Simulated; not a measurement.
{"formula": "CuFe3(PO4)4", "space_group": "Pm", "property": "magnetic ground state among collinear orders", "method": {"name": "r²SCAN+U (U = 2.5 eV on Fe)", "program": "dft", "known_error": "On oxides and halides with a U in our tests, it told rightly whether a magnet has a net moment or is an antiferromagnet in 158 of 184, missed measured ordered moments by 0.3 μB on average, and gave an order to 10 of 11 that really have none. Its competing phases and elements may have used any of our builds. Put on one zero, their energies agreed within 0.13 meV per atom in nine of ten, but about one magnetic run in fifty ended in another state."}, "notes": ["The moments are spins alone, and a site's is that within a sphere whose radius is about 0.4 of its atom's shortest bond.", "A label such as Fe1 counts that element's sites, in the structure's order.", "r²SCAN binds monovalent Cu in oxides too weakly against divalent Cu and the metal, by about 0.1 eV for each Cu atom in our test against measurement. So it makes Cu₂O unstable against CuO and Cu, though the real one is stable."], "caution": "Some of these results are doubtful; see the notes after them.", "values": {"magnetic_order": "ferrimagnetic", "kind_of_order_is_decided_in_this_method": true, "net_moment_μB_per_formula_unit": 3.0, "magnetisation_T": 0.13, "site_moments_μB": {"Cu": -1.0, "Fe1": -3.97, "Fe2": 3.92, "Fe3": 3.97, "O1": -0.1, "O2": -0.12, "O3": -0.1, "O4": -0.09, "O5": 0.08, "O6": 0.07, "O7": 0.09, "O8": 0.09, "O11": -0.06}, "list_of_orders": [{"order": "the ground state's order (spins opposed in all of the Cu–Fe2 pairs at 3.76 Å, all of the Fe1–Fe3 pairs at 3.78 Å, none of the Fe2–Fe3 pairs at 5.18 Å and none of the Cu–Fe1 pairs at 5.31 Å)", "energy_meV_per_magnetic_atom": -78}, {"order": "spins opposed in all of the Cu–Fe2 pairs at 3.76 Å, all of the Fe1–Fe3 pairs at 3.78 Å, none of the Fe2–Fe3 pairs at 5.18 Å and all of the Cu–Fe1 pairs at 5.31 Å", "energy_meV_per_magnetic_atom": -76}, {"order": "spins opposed in all of the Cu–Fe2 pairs at 3.76 Å, all of the Fe1–Fe3 pairs at 3.78 Å, all of the Fe2–Fe3 pairs at 5.18 Å and none of the Cu–Fe1 pairs at 5.31 Å", "energy_meV_per_magnetic_atom": -72}, {"order": "Cu opposed to Fe (spins opposed in all of the Cu–Fe2 pairs at 3.76 Å, none of the Fe1–Fe3 pairs at 3.78 Å, none of the Fe2–Fe3 pairs at 5.18 Å and all of the Cu–Fe1 pairs at 5.31 Å)", "energy_meV_per_magnetic_atom": -51}, {"order": "parallel spins", "energy_meV_per_magnetic_atom": 0}]}, "structure": {"cell": {"a": 4.769, "b": 5.774, "c": 9.792, "beta": 90.45}, "sites": [["Cu", "1a", 0.0083, 0, -0.0003], ["Fe", "1a", 0.4121, 0, 0.4968], ["Fe", "1b", 0.5058, 0.5, 0.9535], ["Fe", "1b", 0.9098, 0.5, 0.4491], ["P", "1a", 0.554, 0, 0.8209], ["P", "1a", 0.856, 0, 0.313], ["P", "1b", 0.0636, 0.5, 0.1323], ["P", "1b", 0.3604, 0.5, 0.6311], ["O", "1a", 0.1689, 0, 0.3392], ["O", "1a", 0.2391, 0, 0.8405], ["O", "1a", 0.6174, 0, 0.6694], ["O", "1a", 0.7854, 0, 0.1622], ["O", "1b", 0.1281, 0.5, 0.2839], ["O", "1b", 0.3007, 0.5, 0.7829], ["O", "1b", 0.6728, 0.5, 0.6066], ["O", "1b", 0.7502, 0.5, 0.109], ["O", "2c", 0.2133, 0.2939, 0.0578], ["O", "2c", 0.2111, 0.2938, 0.5563], ["O", "2c", 0.7059, 0.2055, 0.8961], ["O", "2c", 0.7095, 0.2058, 0.39]], "relaxed_in": "r²SCAN+U (U = 2.5 eV on Fe)", "starting_structure": "a calculated one from the Materials Project"}, "ground_state": {"method": "r²SCAN+U", "program": "dft", "energy_above_hull_meV_per_atom": 30}, "notes_on_the_results": {"notes": ["By their coarse meshes of k-points, the list's energies can be several meV off.", "Spins are opposed in all of the Cu–Fe2 pairs at 3.77 Å and in all of the Fe1–Fe3 pairs at 3.77 Å.", "This is the lowest state found from 49 collinear starts. The list's distances and energies, per Cu or Fe atom, are from rougher runs with fewer k-points, on the structure relaxed from parallel spins. With the two compared states relaxed and with the full k-points, this state lies 83 meV per Cu or Fe atom below parallel spins. The list leaves out further states, from −71 up.", "The crystal has moments on Cu, which has no U, and in our tests on such compounds the gap in r²SCAN+U was typically a third of HSE06's."]}}